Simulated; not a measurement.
{"formula": "Au2InGa3", "space_group": "P-4m2", "property": "electric field gradients and quadrupole couplings", "method": {"name": "r²SCAN", "program": "dft", "known_error": "In our tests on 74 crystals, 83 quadrupole couplings of various elements lay typically 10% from the measured ones, and within 25% four times in five, though small ones can be far off."}, "notes": ["Spin–orbit coupling is left out, which can move the gradients at and beside Au and In. In our tests it moved some heavy elements' by next to nothing, and Bi's in Bi₂Se₃ by over half."], "caution": "Some of these results are doubtful; see the notes after them.", "structure": {"cell": {"a": 4.389, "c": 6.297}, "sites": [["Au", "2g", 0, 0.5, 0.2657], ["In", "1a", 0, 0, 0], ["Ga", "1b", 0.5, 0.5, 0], ["Ga", "1c", 0.5, 0.5, 0.5], ["Ga", "1d", 0, 0, 0.5]], "relaxed_in": "r²SCAN", "starting_structure": "a calculated one from the Open Quantum Materials Database"}, "values": {"sites": null}, "ground_state": {"method": "r²SCAN", "program": "dft", "energy_above_hull_meV_per_atom": 23, "magnetic_order": "none"}, "notes_on_the_results": {"notes": ["The gradients are for atoms at rest. Vzz is the tensor's principal value of largest size, in 10²¹ V/m², and η its asymmetry. C_Q is the size of eQVzz/h, for ¹⁹⁷Au, which has spin 3/2 and Q = +547 mb (Stone, IAEA, INDC(NDS)-0833, 2021). A site's number counts its element's sites in the structure's order. None is given as a value, since a gradient at Au didn't settle.", "The gradient at Au didn't settle, since its Vzz of about +0.56 changes by 0.16 on a coarser mesh of k-points.", "Vzz at other sites: In −1.17, Ga1 +0.53, Ga2 +0.75, Ga3 −0.27. Vzz at In, Ga2 and Ga3 is unsure, since it changes much with the k-points.", "At another element's site that isn't called unsure, a coarser mesh of k-points may change the gradient by up to a quarter, or by 0.04 × 10²¹ V/m² where it is small."]}, "run_times": {"this_property": ["r²SCAN single point with electric field gradients (6 atoms, 3,042 k-points, 800 eV cutoff): 48 s on 16 vCPUs (AMD EPYC).", "r²SCAN single point with electric field gradients (6 atoms, 1,400 k-points, 800 eV cutoff): 78 s on 4 vCPUs (AMD EPYC).", "Together these used 18 vCPU-minutes."]}}